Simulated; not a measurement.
{"step": "MoO2Br2* → MoOBr2* + O*", "covered_by": "Si*, 12 in the cell, or 10.7 a nm²", "face": "Mo(110)", "about": "Part of a network of reactions for the thermal atomic layer deposition of Mo on itself. The slab was cut from the crystal at rev-vdW-DF2's lattice (a = 3.149 Å), and is 6.7 Å thick, with its lowest 50% of atoms held. In rev-vdW-DF2's tests of this slab with Cl, CO and an adatom, a finer k-mesh than the energies' moved an energy of adsorption by up to 0.03 eV (1.5%), a wider cell (where the site was the same) by 0.02 eV (0.8%), and more held layers by 0.02 eV (0.9%), where the percentages are of those energies' mean size. ", "method": "Plane-wave PAW DFT in our DFT code. rev-vdW-DF2 made the structures and vibrations, from starts that learned potentials proposed, and r²SCAN+rVV10, optB88-vdW and RPBE are single points on those structures. optB88-vdW is close kin to rev-vdW-DF2, so their agreement shows little. RPBE has no dispersion, so it binds large fragments too weakly, to the slab and to each other. A star marks what is adsorbed. Energies are electronic, with no zero-point energy unless they say so. PET-MAD ran with D3 dispersion. The slab is Mo64, with its lowest 32 atoms held, in a cell of 1.12 nm² by 25 Å, with a dipole correction. Its k-mesh is 2×2 shifted for structures and 3×3 for energies, which are extrapolated from a Gaussian smearing of 0.2 eV. Each energy had a search for lower electronic states. rev-vdW-DF2's also tested for a magnet, and the other methods have spin only where it found one. In a bond or a structure the slab's atoms are marked (s) and the layer's (l), and z is from the slab's highest atom under the layer alone. Atoms count as bonded within 1.22 times the sum of their covalent radii plus 0.1 Å, and hollows of different stacking aren't told apart. Wavenumbers are with the slab held still, so by the reduced mass the stretch of a bond to one of its atoms is too low, by up to about half where that atom is much the lighter. The layer is held still too, so the stretch of a heavy atom's bond to one of its light atoms can be several times too low. The layer serves as the surface. Its atoms stay near their places in the lowest arrangement found in which all touch the slab, and none of the slab's moves by over about 1.8 Å. Each energy is taken against that layer alone. Whatever the equation names is added to the whole layer. Whether such a layer would form, or last at a process's temperature, isn't tested here. Each reactant and product is at its lowest found, in a cell of its own with the whole layer.", "the_layer_alone_in_rev-vdW-DF2": {"copies_by_their_bonds": {"Si to 4 Mo": 8, "Si to 3 Mo": 4}, "contacts_of_bonding_length_between_copies": {"Si–Si": 12}}, "search": "The learned potential PET-MAD began 18 scans and 40 guesses with the bonds half made, and refined the lowest. Another search began from a low pose of MoO2Br2* that DFT had relaxed. DFT tried only the lowest few paths, and a lower one may exist. Moves between sites are taken to be faster than the step.", "known_errors": ["Against 15 barriers of small molecules on Ru, Rh, Ir and NiAl, derived from measurements (three are those of functionals that match molecular beams, one of them RPBE), the mean absolute error was 0.41 eV (46% of the mean size) in rev-vdW-DF2, 0.50 (55%) in r²SCAN+rVV10, 0.35 (39%) in optB88-vdW and 0.16 (18%) in RPBE. On average rev-vdW-DF2 put the 7 from the gas 0.56 eV (77%) too low, the 5 splittings on the surface 0.29 eV (31%) too low and the 3 recombinations 0.28 eV (22%) too high. In rev-vdW-DF2, 29 differences between them of over 0.2 eV (0.87 on average) were 58% off, and 86% had the right sign. So rev-vdW-DF2 missed our pass mark (0.2 eV and 25%, with differences under 50% off and 85% right in sign). RPBE met it. Trends between faces are barely tested. No measured case had a halogen, a precursor or a large ligand, or was on Mo or a silicide.", "In all 26 whole reactions that were checked against tabulated enthalpies (of metal halides, carbonyls and RuO₄), all four methods put the way from the gaseous precursor to the film too far uphill, by a mean 1.6 to 1.9 eV a molecule (47% to 57% of the mean size). Their spread doesn't show this error, and how it's shared among the steps is unknown.", "That check is of clean faces. Among spectators only two values were checked, water's binding among O on Ru and CO's barrier to burning among O on Rh (with 0.44 of a layer, against the measured 0.5), and the mean absolute error was 0.18 eV (20% of the mean size) in rev-vdW-DF2, 0.33 (37%) in r²SCAN+rVV10, 0.18 (21%) in optB88-vdW and 0.27 (30%) in RPBE. These are too few for a pass.", "A lower arrangement may exist. A fragment that is no step's reactant has seldom had such a start.", "Of 161 random states and tops on covered faces, a search twice as long from another seed found one lower by over 0.1 eV for 29 (18%), by 1.12 eV at most, and only a higher one for 25. It found one for 1 of the 2 that had none.", "In 14 random cases with no spin in the narrower cells, VASP's r²SCAN+rVV10 gave the saddles' heights over their two ends within 0.008 eV of this program's on average (1.0% of their mean size), and 0.04 eV at worst."], "outcome": "The top is a saddle that was converged on DFT's forces, with a negative curvature along its mode. DFT relaxations from its two sides gave the structures before and after it. Those could stop at 0.05 eV/Å, so either may be a shelf and no true minimum.", "top_above_the_reactants_eV": {"covered": {"rev-vdW-DF2": 0.67, "r²SCAN+rVV10": 0.87, "optB88-vdW": 0.67, "RPBE": 0.99, "range": "0.32 eV, 40% of their mean size (0.20 eV without RPBE)"}, "clean": {"rev-vdW-DF2": 0.36, "r²SCAN+rVV10": 0.34, "optB88-vdW": 0.34, "RPBE": 0.33}}, "top_above_the_free_molecule_eV": {"covered": {"rev-vdW-DF2": -1.71, "r²SCAN+rVV10": -2.01, "optB88-vdW": -1.65, "RPBE": 0.41, "range": "2.42 eV, 167% of their mean size (0.36 eV without RPBE)", "signs": "differ, but only by RPBE's"}, "clean": {"rev-vdW-DF2": -5.08, "r²SCAN+rVV10": -5.71, "optB88-vdW": -5.03, "RPBE": -2.97}}, "rise_of_the_top_from_the_clean_face_eV": {"rev-vdW-DF2": 3.37, "r²SCAN+rVV10": 3.7, "optB88-vdW": 3.38, "RPBE": 3.38, "range": "0.33 eV, 10% of their mean size (0.33 eV without RPBE)", "signs": "agree"}, "rates": {"about": "By transition-state theory, at kT/h over the highest in free energy of the top and the two sides, with no tunnelling, diffusion or count of equivalent paths. Where two fragments meet, a constant is per site, and is to be multiplied by both coverages. The adsorbate's atoms vibrate harmonically on a rigid slab, with imaginary modes and those under 50 cm⁻¹ raised to that, which understates the entropy of what is loosely bound. They leave out the layer's own vibrations and the entropy of its arrangements. The products apart have no energy here, so no rise to them is counted.", "°C": [200, 300, 400], "forward": {"rev-vdW-DF2_zero_point_change_to_the_top_eV": -0.01, "rev-vdW-DF2_prefactor_over_the_top_at_300_°C_per_s": "5.4e+12", "log10_rate_constant_per_s": {"rev-vdW-DF2": [5.7, 6.9, 7.8], "r²SCAN+rVV10": [3.5, 5.2, 6.3], "optB88-vdW": [5.7, 7.0, 7.8], "RPBE": [2.3, 4.2, 5.4], "range": [3.4, 2.8, 2.4], "range_without_RPBE": [2.2, 1.8, 1.5]}}, "from_the_gas": {"about": "Of an ideal gas that is trapped at every collision, and then either leaves or takes this step, on 15 sites a nm².", "collisions_per_site_and_s_at_10_Pa": [4800.0, 4300.0, 4000.0], "log10_chance_per_collision": {"rev-vdW-DF2": [0.0, 0.0, 0.0], "r²SCAN+rVV10": [0.0, 0.0, 0.0], "optB88-vdW": [0.0, 0.0, 0.0], "RPBE": [-10.2, -9.3, -8.7], "range": [10.2, 9.3, 8.7], "range_without_RPBE": [0.0, 0.0, 0.0]}}}, "in_rev-vdW-DF2": {"apart": {"MoO2Br2*": "Mo to 3 Mo and 3 Si; Br to 1 Si; O to 1 Mo and 1 Si; O to 1 Si"}, "along_the_path": {"before": {"eV_against_the_top_on_the_structures_mesh": -0.49, "parting_Mo1–O4_Å": 2.05, "bonded": "Mo to 3 Mo and 4 Si; Br to 1 Si; O to 1 Si; O to 2 Mo and 1 Si"}, "top": {"eV_against_the_top_on_the_structures_mesh": 0.0, "parting_Mo1–O4_Å": 2.44, "bonded": "Mo to 4 Mo and 4 Si; Br to 1 Si; O to 2 Si; O to 2 Mo and 1 Si"}, "after": {"eV_against_the_top_on_the_structures_mesh": -0.29, "parting_Mo1–O4_Å": 3.45, "bonded": "Mo to 3 Mo and 3 Si; Br to 1 Si (×2); O to 2 Si; O to 2 Mo and 1 Si"}}, "at_the_top": {"bonds_to_the_slab_Å": {"Mo1–Si(l)": [2.61, 2.66, 2.77, 3.2], "Mo1–Mo(s)": [2.64, 3.18, 3.37, 3.47], "Br2–Si(l)": [2.39], "O4–Si(l)": [1.69, 2.02], "O5–Si(l)": [1.81], "O5–Mo(s)": [2.08, 2.14]}, "own_bonds_Å": {"Mo1–Br2": 2.71, "Mo1–Br3": 2.6, "Mo1–O4": 2.44, "Mo1–O5": 2.04}, "bader_charge_e": -2.82, "bader_charges_e": {"Mo1": 0.96, "Br2": -0.5, "Br3": -0.47, "O4": -1.48, "O5": -1.33}, "work_function_eV": {"the_layer_alone": 5.19, "with_it": 5.25}, "wavenumbers_cm-1": "126i 38 46 67 90 105 132 152 204 224 237 400 482 568 590", "structure_Å": "Mo1 0.00 0.00 2.40; Br2 0.88 -1.91 4.10; Br3 -1.05 1.20 4.45; O4 1.97 1.37 2.87; O5 -0.18 1.85 1.54; Mo(s) -0.52 -0.97 0.00; Mo(s) -1.40 1.71 -0.14; Mo(s) 2.24 -0.84 -0.11; Mo(s) 1.29 1.64 -0.01; Si(l) -1.92 -1.96 2.03; Si(l) 3.11 0.56 1.92; Si(l) -2.52 0.41 1.82; Si(l) 1.28 -2.24 1.77; Si(l) 1.99 3.30 2.27; Si(l) -0.55 3.54 2.06"}}, "doubts": ["Some of these results are doubtful; see the notes after them."], "notes_on_the_results": {"doubts": ["In rev-vdW-DF2 1 of 5 starts of MoO2Br2* didn't stay as they were. The lowest of those became MoO2Br* + Br*, 0.07 eV below the given state, which may be short-lived.", "On PET-MAD 97 of 112 starts of MoO2Br2* on the clean face broke up, so it may split as it lands. Its state is only the lowest that stayed whole."]}, "run_times": ["a search for a fragment's layers with the learned potential PET-MAD (89 atoms): 1,412 s on 16 vCPUs (AMD EPYC).", "anneals by molecular dynamics, and relaxations with a learned potential, and not DFT (76 atoms): 113 s on one shared H100.", "relaxations with a learned potential, and not DFT (76 atoms): 1 s on one shared H100.", "rev-vdW-DF2 relaxation of a slab in our DFT code, 5 runs (76 atoms): 47 to 133 s each on 16 vCPUs (AMD EPYC, Intel Xeon).", "rev-vdW-DF2 single point on a slab in our DFT code, with a search for lower electronic states, 4 runs (76 to 81 atoms): 22 to 274 s each on 16 vCPUs (AMD EPYC).", "a search for a fragment's poses with the learned potential PET-MAD (81 atoms): 762 s on 16 vCPUs (AMD EPYC).", "a search for a step's saddles with the learned potential PET-MAD, 2 runs (81 atoms): 1,297 to 1,894 s each on 16 vCPUs (AMD EPYC).", "rev-vdW-DF2 search for a saddle and its ends in our DFT code, with the learned potential PET-MAD choosing the steps, 2 runs (81 atoms): 2,007 to 2,699 s each on 16 vCPUs (AMD EPYC).", "r²SCAN+rVV10 single point on a slab in our DFT code, with a search for lower electronic states, 2 runs (76 to 81 atoms): 166 to 201 s each on 16 vCPUs (AMD EPYC).", "optB88-vdW single point on a slab in our DFT code, with a search for lower electronic states, 2 runs (76 to 81 atoms): 41 to 84 s each on 16 vCPUs (AMD EPYC).", "RPBE single point on a slab in our DFT code, with a search for lower electronic states, 2 runs (76 to 81 atoms): 51 to 73 s each on 16 vCPUs (AMD EPYC, Intel Xeon).", "rev-vdW-DF2 force constants of an adsorbate by finite differences in our DFT code (81 atoms): 380 s on 16 vCPUs (AMD EPYC)."]}